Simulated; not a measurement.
{"series": "The residual resistivity of VSi2 (C40) with defects, about 12 for each 100 of all the crystal's sites", "what_changes": "the defect", "about": "These values are gathered from the members' own records, and the series may have further members that aren't given here. A pair of members is compared in the methods that have both. The methods disagree on it if two put it in opposite orders, each by more than any stated margin, and it's otherwise too close to tell if one is within that margin. Signs are counted likewise. A percentage is null where the mean size is within the margin. Agreement between methods doesn't show that they're right.", "quantities": [{"quantity": "the residual resistivity, in µΩ·cm", "methods_and_checks": [{"for": ["O between the sites"], "about": "The Kubo–Greenwood formula on plane-wave DFT in VASP, with our own extrapolation from an added scattering rate η to none, in three random supercells of about 200 sites, with their atoms at rest after relaxations by a learned potential and then PBEsol. That potential alone chose the place between the sites. The cells' scatter leaves a value unsure by several per cent or more, in all the methods alike, so close members' order is unsure. We didn't calculate whether a crystal would hold so much disorder. We compared about 680 of our results with about 3 defects for each 100 sites, in PBEsol, with the dilute limit by another method and program, which they needn't match exactly. In hosts with ample carriers, about 530 defects with no spin gave a median of 0.99 times that limit, with four fifths between 0.78 and 1.22 times, and all between 0.3 and 2.5. Another 70 weak scatterers, whose limit is under 5 µΩ·cm, gave 0.8 to 2.3 times, and 34 that were run with spin 0.2 to 1.9. In semimetals and other hosts with few carriers, 46 gave 0.1 to 3.3 times. That leaves out the cases that we call unresolved and ten whose guests lay in another place, and no larger amount was compared. The functionals share these errors, so their spread is no bound on them. This method narrowly passed its lab check on crystals. r²SCAN (or PBEsol, for three with moments) was off by a factor of 1.32 on average, where our limit for passing is 1.35, against the measured residual resistivities of 21 crystals with 2 to 26% of vacancies or solutes. It gave 0.6 to 1.3 times the measured value, but 3.5 times for one nitride whose perfect crystal is unstable. It put in the right order all ten pairs that differ only in amount, and whose measured values differ by over 20%. None had interstitials or exchanged atoms, and none was of NiAl, TiN, Ru, Mo, Rh or Ir."}, {"for": ["Si on sites of V", "V on sites of Si", "vacancies on sites of Si", "vacancies on sites of V"], "about": "The Kubo–Greenwood formula on plane-wave DFT in VASP, with our own extrapolation from an added scattering rate η to none, in three random supercells of about 200 sites, with their atoms at rest after relaxations by a learned potential and then PBEsol. The cells' scatter leaves a value unsure by several per cent or more, in all the methods alike, so close members' order is unsure. We didn't calculate whether a crystal would hold so much disorder. We compared about 680 of our results with about 3 defects for each 100 sites, in PBEsol, with the dilute limit by another method and program, which they needn't match exactly. In hosts with ample carriers, about 530 defects with no spin gave a median of 0.99 times that limit, with four fifths between 0.78 and 1.22 times, and all between 0.3 and 2.5. Another 70 weak scatterers, whose limit is under 5 µΩ·cm, gave 0.8 to 2.3 times, and 34 that were run with spin 0.2 to 1.9. In semimetals and other hosts with few carriers, 46 gave 0.1 to 3.3 times. That leaves out the cases that we call unresolved and ten whose guests lay in another place, and no larger amount was compared. The functionals share these errors, so their spread is no bound on them. This method narrowly passed its lab check on crystals. r²SCAN (or PBEsol, for three with moments) was off by a factor of 1.32 on average, where our limit for passing is 1.35, against the measured residual resistivities of 21 crystals with 2 to 26% of vacancies or solutes. It gave 0.6 to 1.3 times the measured value, but 3.5 times for one nitride whose perfect crystal is unstable. It put in the right order all ten pairs that differ only in amount, and whose measured values differ by over 20%. None had interstitials or exchanged atoms, and none was of NiAl, TiN, Ru, Mo, Rh or Ir."}], "members": [{"member": "O between the sites", "note": "Its moments began parallel, and its electrons' spins never flip. Unaligned moments or spin–orbit coupling could raise the value. r²SCAN tends to overestimate metals' moments. Above about 300 µΩ·cm, localisation and the functionals' too small gaps matter, so the true value may be far higher. The perfect crystal has few or slow carriers, which so few k-points sample poorly, so with few or weak defects the value may be off severalfold. "}, {"member": "Si on sites of V", "note": "The perfect crystal should give zero, but gives 17 µΩ·cm in r²SCAN, 19 µΩ·cm in PBEsol and 19 µΩ·cm in LDA, as the fit can take low transitions between a crystal's own bands for scattering. But these cells' spectrum in PBEsol is flat on average up to 0.3 eV, and each method's value is within 10% of what its lowest 0.05 eV gives with no fit, so the fit probably doesn't err so here. The perfect crystal has few or slow carriers, which so few k-points sample poorly, so with few or weak defects the value may be off severalfold. In the relaxation up to 14% of a cell's atoms on sites moved by over 0.6 Å, so the lattice has partly rebuilt itself, and the name says only how it began. A relaxation stopped early, with forces of up to 0.11 eV/Å and pressures of up to 0.3 GPa.", "r²SCAN": 185.0, "PBEsol": 174.0, "LDA": 175.0}, {"member": "V on sites of Si", "note": "The perfect crystal should give zero, but gives 19 µΩ·cm in PBEsol and 19 µΩ·cm in LDA, as the fit can take low transitions between a crystal's own bands for scattering. But these cells' spectrum in PBEsol is flat on average up to 0.3 eV, and each method's value is within 10% of what its lowest 0.05 eV gives with no fit, so the fit probably doesn't err so here. The perfect crystal has few or slow carriers, which so few k-points sample poorly, so with few or weak defects the value may be off severalfold.", "r²SCAN": 209.0, "PBEsol": 201.0, "LDA": 200.0}, {"member": "vacancies on sites of Si", "note": "Its moments began parallel, and its electrons' spins never flip. Unaligned moments or spin–orbit coupling could raise the value. r²SCAN tends to overestimate metals' moments. The perfect crystal should give zero, but gives 19 µΩ·cm in PBEsol and 19 µΩ·cm in LDA, as the fit can take low transitions between a crystal's own bands for scattering. But these cells' spectrum in PBEsol is flat on average up to 0.3 eV, and each method's value is within 10% of what its lowest 0.05 eV gives with no fit, so the fit probably doesn't err so here. The perfect crystal has few or slow carriers, which so few k-points sample poorly, so with few or weak defects the value may be off severalfold. In the relaxation up to 19% of a cell's atoms on sites moved by over 0.6 Å, so the lattice has partly rebuilt itself, and the name says only how it began. A cell changed its shape by 6%, which a film's surroundings might not allow.", "PBEsol": 205.0, "r²SCAN": 226.0, "LDA": 204.0}, {"member": "vacancies on sites of V", "note": "The perfect crystal should give zero, but gives 19 µΩ·cm in PBEsol and 19 µΩ·cm in LDA, as the fit can take low transitions between a crystal's own bands for scattering. But these cells' spectrum in PBEsol is flat on average up to 0.3 eV, and each method's value is within 10% of what its lowest 0.05 eV gives with no fit, so the fit probably doesn't err so here. The perfect crystal has few or slow carriers, which so few k-points sample poorly, so with few or weak defects the value may be off severalfold.", "r²SCAN": 208.0, "PBEsol": 202.0, "LDA": 203.0}]}]}